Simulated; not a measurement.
{"formula": "Pt2Ag3Au2", "space_group": "C2/m", "property": "relaxed structure and formation energy", "method": {"name": "r²SCAN", "program": "dft", "known_error": "On alloys and other crystals with few anions or none in our tests, it missed measured formation enthalpies by 0.05 eV per atom and volumes by 1.5% on average. Its competing phases and elements may have used any of our builds. Put on one zero, their energies agreed within 0.13 meV per atom in nine of ten, but about one magnetic run in fifty ended in another state."}, "notes": ["A learned potential took the relaxation's first steps, and DFT finished it. No distortion of lower symmetry was looked for, except any that an order of spins or orbitals brings, so the crystal may be unstable against one.", "The values with spin–orbit coupling rest on a further run, with no atom moved. All the others leave it out.", "The hull is built from a list of measured and predicted phases of these elements, in the same method. Most of those were relaxed by a learned potential and then loosely by DFT, which in a few left the potential's cell as it was.", "In our tests the cohesive energies of 22 transition metals missed by 0.4 eV per atom on average, and a compound carries its elements' errors in proportion.", "The states at the Fermi level are averaged over about 0.1 eV.", "A label such as Ag1 counts that element's sites, in the structure's order.", "The formation energy is relative to fcc Pt, fcc Ag and fcc Au.", "Our list of phases has no other structure of this formula, so none was compared."], "values": {"formation_energy_eV_per_atom": -0.025, "energy_above_hull_meV_per_atom": 50, "cohesive_energy_eV_per_atom": 3.86, "band_gap_eV": 0.0, "states_at_fermi_level_per_eV_per_atom": 0.28, "unenhanced_sommerfeld_coefficient_mJ_per_K2_per_mol_of_atoms": 0.67, "density_g_per_cm3": 15.77, "volume_Å3_per_atom": 16.66, "magnetic_order": "none", "formation_energy_with_spin_orbit_eV_per_atom": -0.017, "band_gap_with_spin_orbit_eV": 0.0, "states_at_fermi_level_with_spin_orbit_per_eV_per_atom": 0.3, "dimensions_of_bonding": 3, "is_polar": false, "nearest_neighbours_Å": {"Pt–Pt": 2.8, "Pt–Au": 2.81, "Pt–Ag": 2.82, "Ag–Au": 2.85}, "neighbours": {"Pt": "2 Pt at 2.80 Å, 4 Au (1 at 2.81, 1 at 2.87 and 2 at 2.89 Å) and 6 Ag (1 at 2.82, 3 at 2.88 and 2 at 2.90 Å) [cuboctahedron]", "Ag1": "6 Pt (2 at 2.82 and 4 at 2.88 Å), 4 Au at 2.85 Å and 2 Ag at 2.86 Å [cuboctahedron]", "Ag2": "5 Au (1 at 2.85 and 4 at 2.89 Å), 4 Ag (2 at 2.85, 1 at 2.86 and 1 at 2.90 Å) and 3 Pt (1 at 2.88 and 2 at 2.90 Å) [cuboctahedron]", "Au": "4 Pt (1 at 2.81, 1 at 2.87 and 2 at 2.89 Å), 7 Ag (3 at 2.85 and 4 at 2.89 Å) and 1 Au at 2.86 Å [cuboctahedron]"}, "lowest_mixture_of_other_formulas": [{"formula": "PtAg", "space_group": "R-3m", "share_of_atoms": 0.571, "formation_energy_eV_per_atom": -0.082, "structure_is_from": "the Materials Project"}, {"formula": "Ag2Au3", "space_group": "P4/m", "share_of_atoms": 0.238, "formation_energy_eV_per_atom": -0.071, "structure_is_from": "OQMD"}, {"formula": "AgAu3", "space_group": "Pm-3m", "share_of_atoms": 0.191, "formation_energy_eV_per_atom": -0.06, "structure_is_from": "the Materials Project"}], "energy_above_that_mixture_meV_per_atom": 50}, "structure": {"cell": {"a": 9.052, "b": 4.098, "c": 6.345, "beta": 97.72}, "sites": [["Pt", "4i", 0.2841, 0, 0.8646], ["Ag", "2a", 0, 0, 0], ["Ag", "4i", 0.1457, 0, 0.4287], ["Au", "4i", 0.4302, 0, 0.2838]], "relaxed_in": "r²SCAN", "before_relaxation": {"source": "a calculated one from the Alexandria database", "space_group": "C2/m", "cell": {"a": 9.146, "b": 4.12, "c": 6.43, "beta": 97.99}, "sites": [["Pt", "4i", 0.2834, 0, 0.8644], ["Ag", "2a", 0, 0, 0], ["Ag", "4i", 0.1455, 0, 0.4289], ["Au", "4i", 0.4298, 0, 0.2832]]}}, "notes_on_the_results": {"notes": ["No lower state came from starting with parallel spins."]}, "run_times": {"relaxation_and_ground_state": ["The learned potential PET-MAD, first guess at the structure, which DFT may not use (7 atoms): 18 s on 4 vCPUs (AMD EPYC).", "r²SCAN single point, 4 runs (7 atoms): from 8 s (72 k-points, spin-polarised) to 20 s (288 k-points, spin-polarised, light settings) on 4 vCPUs (AMD EPYC), summing to 55 s.", "r²SCAN single point (7 atoms, 768 k-points): 9 s on 16 vCPUs (AMD EPYC).", "r²SCAN relaxation (7 atoms, 360 k-points, 5 steps): 12 s on 16 vCPUs (AMD EPYC).", "r²SCAN single point with band energies (7 atoms, 400 k-points, bands at 546 k-points): 13 s on 16 vCPUs (AMD EPYC).", "r²SCAN single point with density of states (7 atoms, 192 k-points, 1,536-point k-mesh for the density of states): 8 s on 16 vCPUs (AMD EPYC).", "r²SCAN+SOC single point with density of states (7 atoms, 192 k-points, 1,536-point k-mesh for the density of states): 33 s on 16 vCPUs (AMD EPYC).", "Together these used 25 vCPU-minutes."]}}